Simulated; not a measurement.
{"property": "adsorption energy beyond DFT", "adsorbate": "SiH3(NMe2)", "adsorbate_name": "(dimethylamino)silane", "adsorbate_formula": "C2H9NSi", "surface": "a free monolayer of MoS₂", "series": ["Adsorption of the dimethylaminosilanes on a free monolayer of MoS₂, changing the number of amino groups", "Adsorption of the monoaminosilanes on a free monolayer of MoS₂, changing the amino group", "Adsorption of SiH3(NMe2) on layered materials, changing the material"], "definition": "The energy of the slab with one adsorbate, less those of the relaxed clean slab and the free adsorbate, so that a negative one means binding. It has no zero-point, thermal or spin–orbit term.", "slab": "The sheet has the bulk crystal's lattice, and one atom is held so that it can't drift. Its cell has 32 S and 16 Mo, and one adsorbate on one side, which is 0.72 per nm².", "structures": "A value beyond DFT is from single points on r²SCAN+rVV10's lattice and structures, and not at its own minimum. The structure with the adsorbate is the lowest found in which it stays whole, from poses that learned potentials proposed. No atom of it is within bonding distance of the surface, and it has no ordinary hydrogen bond.", "methods": {"RPA": "Exact exchange and the RPA's correlation on PBEsol's orbitals, with PAW, cutoffs of 570 eV for the orbitals and 200 eV for the response, and the DFT code's own corrections for that cutoff and for the mesh. It takes the whole slab, without spin, in a cell 18 Å high, with the k-point (0.5, 0.5), and the free adsorbate in a box. rSE adds renormalised single excitations.", "the functionals": "Plane-wave PAW DFT, with a dipole correction and Gaussian smearing of 0.01 eV, extrapolated to none. r²SCAN+rVV10 relaxed the slabs at a cutoff of 570 eV with a shifted 2×2 mesh. rev-vdW-DF2, RPBE-D3, HSE06-D3 and ωB97M-V are self-consistent single points on those structures, at 510 eV (570 for ωB97M-V). D3 is the dftd3 library's, with zero damping for RPBE and Becke–Johnson damping for HSE06. The free adsorbate is in a box, at Γ, relaxed from a conformer that the learned potential OrbMol chose. The DFT code's cutoffs are the middle of a smooth edge, and its single points have its search for lower electronic states. The slab's runs have no spin, and that with the adsorbate was tested for a magnetic state."}, "known_errors": {"beyond DFT": "This sort of face and adsorbate is unchecked against measurements. In 76 adsorptions on covalent faces, mostly weak ones (with a median of 0.4 eV), correcting a cluster to CCSD(T) moved RPA+rSE by 0.03 eV (6%) on average, and the RPA alone lay 0.09 eV (17%) from the result. In tests of convergence alone, a finer mesh or a higher response cutoff moved the RPA by 0.01 eV (1%) on average.", "the functionals": "Against 9 measured energies of hydrocarbons, N₂ and CO on graphite or graphene, r²SCAN+rVV10 passed our check. It missed them by 0.01 eV on average (3% of their mean), and changes between like cases by 0.02 eV (7%). The other methods' errors in the energies were 6% in rev-vdW-DF2 and 6% in RPBE-D3. None of those adsorbates had Si, so this case counts as unchecked. In 76 adsorptions of molecules on silicon and, less often, its oxide and nitride, mostly weak ones, the mean differences from our values corrected to CCSD(T) were 8% (0.05 eV) for r²SCAN+rVV10, 10% for rev-vdW-DF2, 12% for ωB97M-V, 15% for RPBE-D3 and 17% for HSE06-D3. In 70 random cases, two searches that were at least as thorough as this one differed by over 0.05 eV in five (by up to 1.2 eV, or about 50%), and in a sixth only one of them found a minimum with the molecule whole. So a lower structure is missed in a few per cent or more. In 25 cases, 1.3 to 2 times the area moved the energy by 0.02 eV on average (1%), and 0.19 at most. In 27 cases on nine crystalline faces, a slab half as thick again moved it by 0.01 eV on average (1%) and 0.08 at most, but on rutile TiO₂(110) the thickness moved it by up to 0.3 eV (12%)."}, "adsorption_energy_eV": {"RPA+rSE": -0.48, "RPA": -0.35, "r²SCAN+rVV10": -0.45, "rev-vdW-DF2": -0.45, "RPBE-D3": -0.5, "HSE06-D3": -0.64, "ωB97M-V": -0.55}, "agreement": "All the methods agree on the sign.", "parts_of_RPA+rSE_eV": {"without_correlation": 0.55, "RPA_correlation": -0.9, "single_excitations": -0.13}, "structure": {"about": "In Å, from the slab's nearest atom, with z along the outward normal.", "cell_ang": [[12.693, 0.0, 0.0], [-6.346, 10.992, 0.0], [0.0, 0.0, 24.0]], "adsorbate": ["Si -3.05 -1.75 3.41", "H -2.97 -3.12 2.85", "H -4.19 -1.00 2.85", "H -3.26 -1.87 4.89", "C -1.54 0.52 3.25", "N -1.59 -0.91 2.99", "C -0.33 -1.58 3.26", "H -0.75 0.97 2.65", "H -1.33 0.75 4.31", "H -2.48 0.99 2.98", "H 0.46 -1.12 2.65", "H -0.02 -1.51 4.31", "H -0.39 -2.63 2.99"], "nearest_atoms_of_the_slab": ["S 0.00 0.00 0.00", "S -3.17 0.00 0.01", "S -1.58 -2.75 0.01", "S -1.59 2.75 0.01", "S 1.59 -2.75 0.01", "S -4.76 -2.75 0.01", "S -6.34 0.00 0.01", "S -3.17 -5.49 0.01", "S 1.59 2.75 0.01", "S 3.17 0.00 0.01"]}, "run_times": ["the RPA on PBEsol's orbitals, in the DFT code, 2 runs (48 to 61 atoms): 44 to 45 s each on one H200.", "the RPA on PBEsol's orbitals, for the free adsorbate, in the DFT code (13 atoms): 30 s on one H200."]}